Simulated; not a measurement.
{"formula": "Pt5Zn6", "space_group": "Immm", "property": "plasma frequency and Fermi velocity", "method": {"name": "r²SCAN", "program": "The DFT code and BoltzTraP2 26.3.1", "known_error": "In our tests on 28 metals, its plasma frequencies missed the measured ones by 13% in the median and were mostly too high, most of all in the magnets Fe and FeSn, at 1.7 and 2.6 times the measured."}, "notes": ["BoltzTraP2 interpolated the bands from 4232 irreducible k-points. The sums over the Fermi surface are at 300 K, without spin–orbit coupling. The plasma frequency is Drude's, unscreened. All electrons are taken to have one mean free path λ, which isn't calculated. Correlations that make electrons heavier are left out."], "values": {"plasma_frequency_eV": 5.47, "rms_fermi_velocity_1e5_m_per_s": 8.98, "resistivity_times_mean_free_path_1e-16_ohm_m2": 15.8, "lowest_plasma_frequency_eV": 4.19, "highest_plasma_frequency_eV": 6.35, "resistivity_times_mean_free_path_along_best_axis_1e-16_ohm_m2": 11.7, "resistivity_times_mean_free_path_along_worst_axis_1e-16_ohm_m2": 27.6}, "structure": {"cell": {"a": 4.352, "b": 5.772, "c": 13.043}, "sites": [["Pt", "2a", 0, 0, 0], ["Pt", "4i", 0, 0, 0.3305], ["Pt", "4j", 0.5, 0, 0.1607], ["Zn", "4h", 0, 0.2305, 0.5], ["Zn", "8l", 0, 0.2602, 0.1622]], "relaxed_in": "r²SCAN", "starting_structure": "a calculated one from the Alexandria database"}, "ground_state": {"method": "r²SCAN", "program": "dft", "energy_above_hull_meV_per_atom": 28, "magnetic_order": "none"}, "notes_on_the_results": {"notes": ["The plasma frequency is 6.35 eV along a, 5.66 along c and 4.19 along b, with a root mean square of 5.47. On their own k-mesh, these sums have 0.21 states per eV and atom at the Fermi level.", "The resistivity times λ is 11.7 × 10⁻¹⁶ Ω m² along a, 14.6 along c and 27.6 along b, with a harmonic mean of 15.8."]}, "run_times": {"this_property": ["r²SCAN single point with band energies, 13 runs (11 atoms, 320 k-points): from 12 s (bands at 93 k-points) to 33 s (bands at 1,058 k-points) on 16 vCPUs (AMD EPYC), summing to 5.1 min.", "BoltzTraP2, band interpolation and Boltzmann transport, 4 runs (11 atoms, 5 bands): from 9 s (93 irreducible k-points) to 22 s (1,513 irreducible k-points) on 4 vCPUs (AMD EPYC), summing to 51 s.", "BoltzTraP2, band interpolation and Boltzmann transport (11 atoms, 5 bands, 4,232 irreducible k-points): 59 s on 32 vCPUs (AMD EPYC).", "Together these used 1.9 vCPU-hours."]}}